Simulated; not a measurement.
{"formula": "LaGaSe2", "space_group": "Cm", "property": "phonon spectrum", "method": {"name": "harmonic phonons by finite displacements in r²SCAN+rVV10", "program": "The DFT code for the forces and phonopy 4.13 for the interpolation, with our own scripts for the force constants and sums", "known_error": "In our tests of r²SCAN on insulators without moments, the highest optical frequency at Γ, without any longitudinal shift, was typically 1.3% from the measured one (91 crystals) and the entropy at 298 K 1.2% (62), with nine in ten within about 6 and 4%, but one soft polar mode was 30% too low."}, "notes": ["The force constants are from frozen waves at 6 distinct wavevectors, on a superlattice that is at least 11 Å across.", "The LO–TO splitting is from Born charges and ε∞ found by perturbation theory with r²SCAN.", "The optical frequencies at Γ are without the shift of the longitudinal modes.", "The sums over the modes are given whether or not the crystal survives to each temperature, and leave out anharmonicity and thermal expansion.", "An instability between the calculated wavevectors could be missed, as could a weak one to a uniform strain.", "The Debye temperature is that of a Debye spectrum with the same mean frequency, and can lie far from the usual one, which rests on the sound waves.", "The dispersion's lines are in the reciprocal axes of the conventional cell, and run from Γ up to the wave that doubles the primitive cell. A point with * is interpolated, which is least sure for the lowest branches, and can make a real mode imaginary. At ζ = 0 the longitudinal modes have their shift for that direction.", "Wavevectors q are in the reciprocal axes of the conventional cell."], "caution": "The crystal's structure or ground state is in some doubt; see the notes after the results.", "structure": {"cell": {"a": 8.378, "b": 8.583, "c": 5.889, "beta": 110.98}, "sites": [["La", "4b", 0, 0.2485, 0], ["Ga", "2a", 0.0628, 0, 0.4199], ["Ga", "2a", 0.6527, 0, 0.413], ["Se", "2a", 0.2163, 0, 0.8639], ["Se", "2a", 0.7129, 0, 0.8549], ["Se", "4b", 0.3564, 0.2606, 0.4234]], "relaxed_in": "r²SCAN+rVV10", "starting_structure": "a calculated one from the Alexandria database"}, "values": {"has_imaginary_modes": false, "highest_frequency_cm-1": 245, "optical_frequencies_at_gamma_cm-1": [63, 76, 87, 91, 92, 94, 112, 118, 127, 130, 133, 145, 147, 148, 151, 156, 161, 161, 169, 228, 232], "highest_longitudinal_frequency_at_gamma_cm-1": 241, "frequencies_at_zone_boundary_cm-1": {"q = (1/2, 1/2, 0)": [49, 53, 67, 70, 73, 92, 98, 109, 110, 118, 120, 125, 132, 136, 145, 148, 150, 155, 158, 162, 169, 185, 227, 231], "q = (0, 0, 1/2)": [54, 56, 61, 74, 81, 88, 91, 92, 108, 111, 112, 125, 134, 136, 136, 143, 148, 155, 158, 159, 161, 169, 231, 245], "q = (1/2, 1/2, 1/2)": [54, 67, 77, 84, 86, 93, 94, 103, 109, 117, 121, 127, 130, 137, 141, 145, 153, 156, 156, 159, 169, 182, 233, 236], "q = (1, 0, 0)": [57, 77, 79, 80, 95, 98, 101, 109, 117, 120, 128, 137, 139, 140, 142, 146, 152, 156, 160, 161, 178, 187, 225, 229], "q = (1, 0, 1/2)": [62, 69, 78, 81, 94, 97, 109, 110, 118, 118, 121, 128, 137, 140, 143, 149, 153, 155, 162, 168, 174, 193, 229, 237]}, "dispersion_cm-1": {"(ζ, 0, 0)": {"ζ = 0": [0, 0, 0, 69, 76, 87, 91, 92, 94, 112, 119, 127, 130, 137, 145, 147, 148, 151, 159, 161, 169, 198, 228, 234], "ζ = 1/4*": [25, 29, 41, 70, 76, 88, 90, 95, 100, 110, 116, 131, 131, 138, 144, 144, 151, 152, 158, 160, 170, 195, 228, 234], "ζ = 1/2*": [44, 56, 60, 76, 88, 90, 98, 102, 103, 112, 117, 131, 134, 141, 144, 144, 151, 153, 157, 157, 176, 190, 227, 232], "ζ = 3/4*": [53, 73, 73, 78, 91, 100, 100, 107, 116, 118, 126, 131, 137, 143, 143, 143, 152, 154, 155, 160, 183, 184, 226, 230], "ζ = 1": [57, 77, 79, 80, 95, 98, 101, 109, 117, 120, 128, 137, 139, 140, 142, 146, 152, 156, 160, 161, 178, 187, 225, 229]}, "(0, ζ, 0)": {"ζ = 0": [0, 0, 0, 63, 76, 87, 91, 92, 98, 113, 118, 127, 133, 135, 145, 147, 151, 156, 157, 161, 168, 188, 228, 232], "ζ = 1/4*": [23, 26, 40, 64, 76, 88, 91, 95, 102, 116, 119, 129, 135, 137, 141, 146, 152, 155, 158, 160, 169, 187, 228, 231], "ζ = 1/2*": [46, 48, 68, 71, 78, 88, 99, 103, 110, 120, 125, 127, 137, 139, 141, 147, 153, 154, 155, 165, 170, 186, 227, 230], "ζ = 3/4*": [56, 66, 75, 80, 90, 91, 105, 111, 114, 119, 129, 129, 137, 140, 142, 148, 151, 156, 157, 165, 174, 187, 226, 230], "ζ = 1": [57, 77, 79, 80, 95, 98, 101, 109, 117, 120, 128, 137, 139, 140, 142, 146, 152, 156, 160, 161, 178, 187, 225, 229]}, "(0, 0, ζ)": {"ζ = 0": [0, 0, 0, 63, 76, 87, 91, 92, 94, 112, 118, 127, 130, 133, 147, 148, 150, 153, 160, 161, 169, 181, 231, 241], "ζ = 1/8*": [18, 20, 37, 63, 77, 86, 90, 93, 94, 110, 115, 127, 130, 133, 146, 148, 149, 153, 161, 161, 169, 179, 231, 242], "ζ = 1/4*": [35, 37, 62, 71, 78, 86, 87, 93, 95, 109, 111, 124, 132, 134, 145, 145, 150, 155, 160, 160, 169, 173, 231, 243], "ζ = 3/8*": [48, 50, 62, 76, 84, 86, 92, 92, 100, 109, 110, 123, 134, 134, 141, 144, 149, 156, 158, 159, 165, 169, 231, 245], "ζ = 1/2": [54, 56, 61, 74, 81, 88, 91, 92, 108, 111, 112, 125, 134, 136, 136, 143, 148, 155, 158, 159, 161, 169, 231, 245]}}, "density_of_states": {"bin_width_cm-1": 20, "percent_of_modes": [0, 1, 5, 10, 13, 14, 16, 22, 8, 4, 0, 8, 1]}, "mean_frequency_cm-1": 129, "mean_frequency_by_element_cm-1": {"La": 115, "Ga": 132, "Se": 136}, "debye_temperature_of_the_mean_frequency_K": 248, "widest_gap_cm-1": 25, "branch_groups": [{"branches": 22, "range_cm-1": [0, 200], "kinetic_energy_percent": {"Se": 51, "La": 27, "Ga": 22}}, {"branches": 2, "range_cm-1": [225, 245], "kinetic_energy_percent": {"Ga": 58, "Se": 38}}], "zero_point_energy_meV_per_atom": 24.1, "vibrational_free_energy_meV_per_atom": {"50 K": 23, "100 K": 18, "200 K": -5, "298 K": -41, "600 K": -192, "1000 K": -453}, "vibrational_entropy_J_per_K_mol_atoms": {"50 K": 4.8, "100 K": 14.9, "200 K": 29.6, "298 K": 39.0, "600 K": 56.1, "1000 K": 68.8}, "isochoric_heat_capacity_J_per_K_mol_atoms": {"50 K": 9.9, "100 K": 18.6, "200 K": 23.0, "298 K": 24.1, "600 K": 24.7, "1000 K": 24.9}, "isochoric_specific_heat_at_298_K_J_per_g_K": 0.262, "mean_on_site_force_constant_N_per_m": {"La": 120, "Ga": 87, "Se": 93}, "rms_displacement_along_one_axis_at_298_K_Å": {"La": 0.082, "Ga": 0.113, "Se": 0.089}, "rms_displacement_along_one_axis_at_0_K_Å": {"La": 0.035, "Ga": 0.048, "Se": 0.042}, "rms_displacement_by_axis_at_298_K_Å": {"La": {"a": 0.078, "b": 0.079, "c": 0.086}, "Ga": {"a": 0.14, "b": 0.106, "c": 0.093}, "Se": {"a": 0.092, "b": 0.091, "c": 0.086}}}, "ground_state": {"method": "r²SCAN+rVV10", "program": "dft", "energy_above_hull_meV_per_atom": 31, "magnetic_order": "none"}, "notes_on_the_results": {"notes": ["The zone's boundary is listed only where a wave doubles the cell. The softest mode there has 52% of its kinetic energy on Ga, 31% on Se and 18% on La. Ga moves furthest.", "The remaining notes are on the crystal's structure and ground state.", "At its size, the gap in r²SCAN+rVV10 is typically 20 to 40% too narrow, by our tests, and can be under half the real one."]}, "run_times": {"this_property": ["r²SCAN+rVV10 single point, 121 runs: from 11 s (8 atoms, 288 k-points) to 72 s (16 atoms, 144 k-points) on 16 vCPUs, summing to 74 min.", "r²SCAN DFPT permittivity and Born charges with their ground state (8 atoms, 120 k-points, further k-points of its own for the field's response): 62 s on 16 vCPUs (AMD EPYC).", "phonopy, phonon spectrum and thermal properties from given force constants (8 atoms): 2 s on 4 vCPUs (Intel Xeon).", "phonopy, phonon density of states from given force constants (8 atoms): 1 s on 4 vCPUs (Intel Xeon).", "phonopy, phonon dispersion from given force constants (8 atoms): 1 s on 4 vCPUs (Intel Xeon).", "Together these used 20 vCPU-hours."]}}